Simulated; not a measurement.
{"formula": "CsCrP2S7", "space_group": "C2", "property": "electric field gradients and quadrupole couplings", "method": {"name": "r²SCAN", "program": "dft", "known_error": "In our tests on 74 crystals, none a known magnet or with a U, 83 quadrupole couplings lay typically 10% from the measured ones, but small ones can be far off, and in four salts with nearly degenerate d orbitals Fe's Mössbauer splittings were mostly 1.6 to 3 times too large."}, "notes": ["The gradients are for atoms at rest. Vzz is the tensor's principal value of largest size. A coupling is the size of eQVzz/h, for the isotope's tabulated quadrupole moment Q (Stone, IAEA, INDC(NDS)-0833, 2021). A site's number counts its element's sites in the structure's order.", "The gradients are those of the magnetic state, whose order, uneven filling of the orbitals or slight distortion can give a site a gradient or an asymmetry that the structure's symmetry forbids. Where it makes a site's atoms differ, the largest is given. An NQR line leaves out the hyperfine field of that order, which would split it.", "The remaining notes are on the crystal's structure and ground state.", "r²SCAN can choose the wrong magnetic order, or give one to a crystal that really has none."], "caution": "The crystal's structure or ground state is in some doubt; see the notes after the results.", "values": {"sites": {"Cs": {"Vzz_1e21_V_per_m2": 6.15, "asymmetry": 0.55, "isotope": "133Cs", "quadrupole_coupling_size_MHz": 0.51, "highest_NQR_line_MHz": 0.106}, "Cr": {"Vzz_1e21_V_per_m2": -0.62, "asymmetry": 0.32, "isotope": "53Cr", "quadrupole_coupling_size_MHz": 2.23, "highest_NQR_line_MHz": 1.14}, "P": {"Vzz_1e21_V_per_m2": 3.06, "asymmetry": 0.29}, "S1": {"Vzz_1e21_V_per_m2": -20.0, "asymmetry": 0.68, "Vzz_axis": "at 89° to its shortest bond (to P)", "isotope": "33S", "quadrupole_coupling_size_MHz": 33.5, "highest_NQR_line_MHz": 18.0}, "S2": {"Vzz_1e21_V_per_m2": 18.4, "asymmetry": 0.45, "Vzz_axis": "towards a neighbouring P", "isotope": "33S", "quadrupole_coupling_size_MHz": 30.8, "highest_NQR_line_MHz": 15.9}, "S3": {"Vzz_1e21_V_per_m2": 17.1, "asymmetry": 0.5, "Vzz_axis": "towards a neighbouring P", "isotope": "33S", "quadrupole_coupling_size_MHz": 28.8, "highest_NQR_line_MHz": 15.0}, "S4": {"Vzz_1e21_V_per_m2": 17.6, "asymmetry": 0.61, "Vzz_axis": "towards a neighbouring P", "isotope": "33S", "quadrupole_coupling_size_MHz": 29.5, "highest_NQR_line_MHz": 15.6}}}, "structure": {"cell": {"a": 8.635, "b": 9.656, "c": 6.95, "beta": 96.97}, "sites": [["Cs", "2a", 0, 0, 0], ["Cr", "2b", 0, 0.589, 0.5], ["P", "4c", 0.2007, 0.2411, 0.5715], ["S", "2b", 0, 0.1116, 0.5], ["S", "4c", 0.1419, 0.4149, 0.706], ["S", "4c", 0.1621, 0.618, 0.2425], ["S", "4c", 0.1805, 0.7591, 0.6606]], "relaxed_in": "r²SCAN", "starting_structure": "a measured one from the Crystallography Open Database"}, "ground_state": {"method": "r²SCAN", "program": "dft", "energy_above_hull_meV_per_atom": 0, "magnetic_order": "antiferromagnetic"}, "notes_on_the_results": {"notes": ["By Löwdin's projections, S1's p orbital along the axis of Vzz holds 1.79 electrons, and the two across it 1.29 each on average; S2's p orbital along the axis of Vzz holds 1.17 electrons, and the two across it 1.71 each on average; S4's p orbital along the axis of Vzz holds 1.17 electrons, and the two across it 1.68 each on average. These counts move charge from anions to cations, so they compare only between sites with like neighbours, and to about 0.03 electron. In our tests such counts followed large changes of a gradient, but not always those of about 10%.", "The remaining notes are on the crystal's structure and ground state.", "Without a U, the gap in r²SCAN of a compound with moments on an open d shell can be several times too narrow."]}, "run_times": {"this_property": ["r²SCAN single point with electric field gradients (22 atoms, 72 k-points, spin-polarised): 25 s on 16 vCPUs (AMD EPYC).", "r²SCAN single point (22 atoms, 72 k-points, spin-polarised): 35 s on 16 vCPUs (AMD EPYC).", "Together these used 16 vCPU-minutes."]}}